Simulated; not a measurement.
{"formula": "BaLaF5", "space_group": "C2/c", "property": "electric field gradients and quadrupole couplings", "method": {"name": "r²SCAN", "program": "dft", "known_error": "In our tests on 74 crystals, 83 quadrupole couplings of various elements lay typically 10% from the measured ones, and within 25% four times in five, though small ones can be far off."}, "notes": ["The gradients are for atoms at rest. Vzz is the tensor's principal value of largest size. A coupling is the size of eQVzz/h, for the isotope's tabulated quadrupole moment Q (Stone, IAEA, INDC(NDS)-0833, 2021). A site's number counts its element's sites in the structure's order.", "The remaining notes are on the crystal's structure and ground state.", "The gap of a halide in r²SCAN is typically 25 to 35% too narrow, by our tests."], "caution": "Some of these results are doubtful; see the notes after them.", "values": {"sites": {"Ba": {"Vzz_1e21_V_per_m2": 5.81, "asymmetry": 0.73, "isotope": "137Ba", "quadrupole_coupling_size_MHz": 33.2, "highest_NQR_line_MHz": 18.0}, "La": {"Vzz_1e21_V_per_m2": 11.0, "asymmetry": 0.18, "Vzz_axis": "at 54° to its shortest bond (to F)", "isotope": "139La", "quadrupole_coupling_size_MHz": 54.7, "highest_NQR_line_MHz": 11.7}, "F1": {"Vzz_1e21_V_per_m2": 1.86, "asymmetry": 0.99}, "F2": {"Vzz_1e21_V_per_m2": -1.14, "asymmetry": 0.24}, "F3": {"Vzz_1e21_V_per_m2": -2.07, "asymmetry": 0.31}}}, "structure": {"cell": {"a": 4.532, "b": 16.768, "c": 6.095, "beta": 92.68}, "sites": [["Ba", "4e", 0, 0.1775, 0.25], ["La", "4e", 0, 0.4241, 0.25], ["F", "4e", 0, 0.8734, 0.25], ["F", "8f", 0.0091, 0.3107, 0.0009], ["F", "8f", 0.2341, 0.4604, 0.6021]], "relaxed_in": "r²SCAN", "starting_structure": "a calculated one, made by putting other elements into a structure from the Materials Project or the Crystallography Open Database and relaxing it with the learned potential PET-OMat"}, "ground_state": {"method": "r²SCAN", "program": "dft", "energy_above_hull_meV_per_atom": 30, "magnetic_order": "none"}, "notes_on_the_results": {"notes": ["Where the asymmetry is near 1, Vzz's sign and axis say little."]}, "run_times": {"this_property": ["r²SCAN single point with electric field gradients (14 atoms, 162 k-points): 21 s on 4 vCPUs (AMD EPYC)."]}}